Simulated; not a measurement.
{"formula": "Mg5Ni3", "space_group": "C2/c", "property": "optical response and colour of a metal", "method": {"name": "r²SCAN", "program": "dft", "known_error": "In our tests on 21 metals, its reflectance near 633 nm missed the measured one by 4 percentage points in the median, but by 19 to 28 in copper, TiN and AuAl₂, and in an earlier test by 38 in VN."}, "notes": ["The spectrum is that of independent particles, without local fields or spin–orbit coupling. The free electrons' damping isn't calculated, but taken as 0.1 eV. The transitions between bands are smeared by 0.1 eV, and their lifetimes, which would smooth peaks and dips, are left out.", "A reflectance is a flat surface's at normal incidence, and the colour is that of its mirror reflection in daylight. They and ε are means over polarisations. The film is free-standing and has that mean ε, and the sunlight is AM1.5G. The sphere is far smaller than the wavelength, and a value for a range is a mean over photon energy. The dip is the lowest clear local minimum from 390 to 750 nm, and its place is only rough.", "The lowest plasmon is taken as the first energy at which ε₁ rises through zero with an ε₂ under 2, or under 5 if that zero is sharp. The strongest peak of energy loss can lie far higher. Over 8 eV ε₁ often grazes zero, so the plasmon can be many eV wide, and another zero could have counted. Its energy hasn't been tested against measurement."], "structure": {"cell": {"a": 10.813, "b": 9.89, "c": 5.277, "beta": 114.79}, "sites": [["Mg", "4e", 0, 0.0165, 0.25], ["Mg", "8f", 0.0809, 0.2868, 0.5623], ["Mg", "8f", 0.2171, 0.4326, 0.2138], ["Ni", "4e", 0, 0.5053, 0.25], ["Ni", "8f", 0.1653, 0.1778, 0.0782]], "relaxed_in": "r²SCAN", "starting_structure": "a calculated one from the Alexandria database"}, "values": {"unscreened_plasma_energy_of_free_electrons_eV": 4.13, "least_unscreened_plasma_energy_over_polarisations_eV": 3.82, "polarisation_of_plasmon_and_onset": "in the direction in which the crystal conducts best", "lowest_plasmon_eV": 11.71, "interband_onset_eV": null, "reflectance_percent": {"450 nm": 65, "550 nm": 54, "633 nm": 61, "650 nm": 62}, "permittivity_at_633_nm": {"ε1": -6.9, "ε2": 16}, "dip_in_reflectance": {"wavelength_nm": 540, "reflectance_percent": 54}, "interband_ε2": {"0.5 eV": 123, "0.75 eV": 57, "1 eV": 40, "1.25 eV": 29, "1.5 eV": 20, "2 eV": 15, "3 eV": 12, "5 eV": 3.4}, "plasmonic_quality_−ε1/ε2_at_633_nm": 0.44, "colour_CIELAB": {"L*": 80, "a*": 6, "b*": -7, "C*": 9}, "sunlight_absorbed_by_an_opaque_piece_percent": 32, "daylight_through_a_10_nm_film_percent": 25, "width_of_hyperbolic_range_eV": 0.0, "absorption_of_a_small_sphere_in_water_um2_per_um3": {"400 to 700 nm": 15, "700 to 1350 nm": 4.6}, "mean_interband_ε2_from_800_to_2500_nm": 46}, "ground_state": {"method": "r²SCAN", "program": "dft", "energy_above_hull_meV_per_atom": 94, "magnetic_order": "none"}, "notes_on_the_results": {"notes": ["The free electrons' plasma energy is 4.13 eV (4.6 along a, 3.9 along b and 3.8 perpendicular to the ab plane). The plasmon is given for light polarised in the direction in which the crystal conducts best. With the transitions between bands, the lowest plasmon lies at 11.71 eV, where that polarisation's ε₁ rises through zero and ε₂, with the free electrons' part, is 0.75.", "Up to 8 eV, the mean ε₂ of the transitions between bands has a local peak of 20 at 2.5 eV. For light polarised in the direction in which the crystal conducts best, the ε₂ of the transitions between bands is already over 1 at 0.3 eV, the lowest energy that is looked at, so no onset is given. A clear window, in which it stays under 1 just above the plasmon, is looked for only where the plasmon lies under 5 eV.", "At 633 nm, depending on the polarisation, the reflectance runs from 56 to 64%, a contrast of 9 points by the unrounded values.", "The absorption of a small sphere of it in water has no strong, clear peak between 0.5 and 5 eV, but rises to 157 μm² per μm³ by 5 eV. The sphere's plasmon needs ε₁ near −3.5 and a small ε₂."]}, "run_times": {"this_property": ["r²SCAN single point with independent-particle optics (16 atoms, 256 k-points, 128-point k-mesh for the optics, 213 bands, k·p interpolation between the k-points): 37 s on 16 vCPUs (AMD EPYC)."]}}